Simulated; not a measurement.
{"formula": "GdCuPb", "space_group": "P6_3/mmc", "property": "magnetic moments under pressure", "method": {"name": "r²SCAN, from cells of slightly less and more volume with the shape and atoms relaxed, at 0 K", "program": "dft", "known_error": "In our tests of r²SCAN on three strongly magnetic metals, the net moment's fall with pressure was within 12% of the measured one in two of them, but three times too small in YFe₂, and in 29 crystals whose d ln m/d ln V was 1 or more, another meta-GGA found no magnetic order in half, and typically differed by a factor of two in the rest."}, "notes": ["The values leave out spin–orbit coupling.", "The remaining notes are on the crystal's structure and ground state.", "A real form can lie above another if it is made at high pressure or temperature. DFT can also misrank two forms, as r²SCAN puts rutile above anatase, and hcp Co above bcc.", "r²SCAN can choose the wrong magnetic order in a metal."], "structure": {"cell": {"a": 4.587, "c": 7.581}, "sites": [["Gd", "2a", 0, 0, 0], ["Cu", "2c", "1/3", "2/3", 0.25], ["Pb", "2d", "1/3", "2/3", 0.75]], "relaxed_in": "r²SCAN", "starting_structure": "a calculated one from the Materials Project"}, "values": {"log_moment_slope_with_log_volume": -0.07, "hydrostatic_bulk_modulus_GPa": 67.3}, "ground_state": {"method": "r²SCAN", "program": "dft", "energy_above_hull_meV_per_atom": 69, "magnetic_order": "antiferromagnetic"}, "notes_on_the_results": {"notes": ["With 2% less and more volume (steps of 0.02 in ln V), and the shape and atoms relaxed, in the same magnetic order, the pressure changes by +1.40 and −1.29 GPa, which is a bulk modulus of 67.3 GPa. Each 1% of volume changes a by 0.17% and c by 0.67%.", "The integral of the spin density's size, which is 2.50 μB per atom, changes by +0.14% when squeezed and by −0.13% when stretched, so d ln m/d ln V is −0.07.", "The remaining notes are on the crystal's structure and ground state.", "The crystal lies 69 meV per atom above another structure of this formula, one built by analogy with a form of GdAuPb, in space group F-43m."]}, "run_times": {"this_property": ["r²SCAN relaxation in a fixed cell, 6 runs (12 atoms, 320 k-points, spin-polarised): from 30 s (1 step) to 69 s (4 steps) on 16 vCPUs (AMD EPYC), summing to 4.8 min."]}}